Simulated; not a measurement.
{"formula": "K5Na3Mo4O16", "space_group": "P1", "property": "point defect", "of": {"defect": "interstitial Na"}, "method": {"name": "HSE06 supercell at one k-point, with the atoms held where r²SCAN left them after a search in PBEsol, and corrected for its size", "program": "VASP 6.6.1, with our DFT code for the band gap and the permittivities, and pydefect 0.10.1 for the correction"}, "notes": ["Charges from +1 to −1 were calculated, in a supercell of 84 atoms whose images lie 10.2 Å apart. There, at one mean-value k-point, away from Γ, VASP relaxed eight defect structures with PBEsol, and then, with r²SCAN, the best at each charge that the defect held. A relaxation stops, often at its first step in the second functional, once it is predicted to gain under 4 meV more in the first or 8 meV in the second, and that gain is counted. One that runs out of steps may have up to 50 meV left. The size correction (after Kumagai and Oba) uses a static permittivity of 6.0 to 8.2 by axis.", "Only its likeliest places were calculated, so a lower one may have been missed. Only the nearest neighbours are listed, so longer bonds may be left out.", "In such a compound of Mo, HSE06's gap may be too wide as well as too narrow, and the levels' depths err with it.", "The remaining notes are on the crystal's structure and ground state.", "In a wide-gap oxide of Ti, V, Nb, Ta, Mo or W, the gap in r²SCAN is typically 0 to 15% below the measured edge of absorption, by our tests."], "caution": "The crystal's structure or ground state is in some doubt; see the notes after the results.", "structure": {"cell": {"a": 5.924, "b": 5.942, "c": 15.027, "alpha": 90.99, "beta": 89.56, "gamma": 119.13}, "sites": [["K", "1a", 0, 0, 0], ["K", "1a", 0.092, 0.0808, 0.4989], ["K", "1a", 0.4081, 0.7124, 0.1714], ["K", "1a", 0.6388, 0.3052, 0.8316], ["K", "1a", 0.7844, 0.4251, 0.3357], ["Na", "1a", 0.3369, 0.6683, 0.6787], ["Na", "1a", 0.705, 0.3585, 0.082], ["Na", "1a", 0.725, 0.3771, 0.5894], ["Mo", "1a", 0.0089, 1.0139, 0.7227], ["Mo", "1a", 0.0715, 0.0484, 0.2226], ["Mo", "1a", 0.3383, 0.6676, 0.9411], ["Mo", "1a", 0.4262, 0.7346, 0.4535], ["O", "1a", 0.0015, 0.5327, 0.9578], ["O", "1a", 0.0516, 0.1085, 0.8353], ["O", "1a", 0.1559, 0.5929, 0.5263], ["O", "1a", 0.3021, 0.225, 0.6675], ["O", "1a", 0.3169, 0.6342, 0.3435], ["O", "1a", 0.4117, 0.202, 0.2104], ["O", "1a", 0.4311, 0.7103, 0.8283], ["O", "1a", 0.4519, 0.4808, 0.9964], ["O", "1a", 0.4876, 0.973, -0.0041], ["O", "1a", 0.5732, 0.0733, 0.4673], ["O", "1a", 0.6389, 0.6221, 0.4865], ["O", "1a", 0.7585, 0.0526, 0.6735], ["O", "1a", 0.9464, 0.6915, 0.7081], ["O", "1a", 0.9367, 0.7466, 0.1657], ["O", "1a", 0.9529, 0.2314, 0.1678], ["O", "1a", 0.9652, 0.994, 0.3335]], "relaxed_in": "r²SCAN", "starting_structure": "a calculated one from the Materials Project"}, "values": {"host_band_gap_eV": 5.88, "stable_charges": [1, 0], "further_charges_may_be_stable": true, "transition_levels": [{"charges": "+1/0", "above_valence_band_eV": 5.08, "below_conduction_band_eV": 0.8}]}, "ground_state": {"method": "r²SCAN", "program": "our DFT code", "energy_above_hull_meV_per_atom": 6, "magnetic_order": "none"}, "notes_on_the_results": {"notes": ["VASP then ran HSE06 on two of the defect's structures and on the perfect cell, with the atoms held. Those are the states that were stable in r²SCAN or might become so, and the hybrid hasn't tested any other charge. The valence-band top is the perfect cell's highest level, moved by r²SCAN's step from its k-point to the true top, and the gap of 5.9 eV is HSE06's by our DFT code.", "As the Fermi level rises through the gap, the defect's charge goes from +1 to 0. (+1/0) lies 5.08 eV above the valence-band top and 0.80 eV below the conduction-band bottom. No negative state was found to be stable in the gap (but no starting structure put a second electron into the first one's distortion).", "Counting from the valence-band top, the study from r²SCAN's energies, in the same gap, has (+1/0) at 4.01 eV. That study's energy at a charge of 0 isn't plain r²SCAN's, whose self-interaction tends to spread a carrier. The trapped electron's energy is taken from its orbital, as calculated in the same structure without that carrier.", "At a charge of +1, it has 5 O at 2.24 to 2.37 Å and 1 K at 2.66 Å. At a charge of 0, with one unpaired electron and 80% of the atoms' spin on one Mo, it has 5 O at 2.26 to 2.40 Å and 1 K at 2.66 Å.", "With self-interaction taken out, the study in r²SCAN traps an electron 1.87 eV from the conduction-band bottom, at a charge of 0. Methods can differ by half an eV or more on such a carrier, even on one structure.", "The remaining notes are on the crystal's structure and ground state.", "The crystal's relaxation moved far from the starting structure."], "on_the_method": {"known_error": "This sort of defect wasn't checked systematically, but donors' levels deeper than 0.1 eV were 0.3 eV from measured ones on average, and anion vacancies' 0.5 eV."}}, "run_times": {"this_property": ["Our DFT code, r²SCAN single point (28 atoms, 24 k-points): 16 s on 16 vCPUs (Intel Xeon).", "Our DFT code, HSE06 single point with band energies (28 atoms, 12 k-points, bands at 3 k-points): 3.5 min on 16 vCPUs (Intel Xeon).", "Our DFT code, r²SCAN single point with band energies (28 atoms, 50 k-points, bands at 4 k-points): 12 s on 16 vCPUs (AMD EPYC).", "Our DFT code, r²SCAN DFPT Γ-point phonons, permittivity and Born charges with their ground state (28 atoms, 24 k-points, further k-points of its own for the field's response): 89 s on 16 vCPUs (AMD EPYC).", "pydefect, finite-size charge corrections, 16 runs: 2 to 5 s each on 4 vCPUs, summing to 41 s.", "Its runs, timed or not, include those on the perfect crystal, and the semilocal search for the defect's structures."]}}